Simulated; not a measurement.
{"formula": "Li5Ce3S8", "space_group": "R-3m", "property": "band gap", "method": {"name": "HSE06, without phonons or spin–orbit coupling", "program": "The DFT code, with its own PAW data", "known_error": "We have no test on such magnets, and in our tests on 44 magnetic insulators of 3d metals HSE06 missed the measured gap by 0.7 eV on average."}, "notes": ["The remaining notes are on the crystal's structure and ground state.", "r²SCAN leaves the 4f electron of trivalent Ce at the Fermi level, which can make an insulator a metal. A partly filled 4f shell has several states in r²SCAN, and a calculation can end in one that is up to 0.1 eV per atom above the lowest.", "r²SCAN can give a metal moments that are too large, or that the real one lacks, and can choose the wrong order."], "caution": "The crystal's structure or ground state is in some doubt; see the notes after the results.", "values": {"band_gap_eV": 1.1, "gap_type": null, "least_direct_gap_eV": null, "sizes_of_the_largest_moments_within_atomic_spheres_μB": {"Ce": 0.98}}, "structure": {"cell": {"a": 7.926, "c": 18.348}, "sites": [["Li", "3a", 0, 0, 0], ["Li", "3b", 0, 0, 0.5], ["Li", "9d", 0.5, 0, 0.5], ["Ce", "9e", 0.5, 0, 0], ["S", "6c", 0, 0, 0.2463], ["S", "18h", 0.1647, 0.8353, 0.5842]], "relaxed_in": "r²SCAN", "starting_structure": "a calculated one from the Alexandria database"}, "ground_state": {"method": "r²SCAN", "program": "dft", "energy_above_hull_meV_per_atom": 39, "band_gap_eV": 0.0, "magnetic_order": "ferromagnetic", "kind_of_order_is_decided_in_this_method": false}, "notes_on_the_results": {"notes": ["By itself the majority spin has a gap of 1.10 eV, and the minority spin one of 1.80.", "The band edges were sought over the whole zone, but the least direct gap wasn't.", "HSE06's state is the lowest that the DFT code found in a search among other orbitals, spin states and valences, in the ground state's cell and magnetic order.", "It lies 14 meV per atom below the state that HSE06 reaches without a search, which has no gap.", "Atoms of Ce whose moments are alike in size in r²SCAN, at about 0.39 μB, have from 0.00 to 0.98 μB in it.", "Its electrons have less symmetry than the structure, which wasn't relaxed in that state.", "A distortion would probably widen the gap.", "The search can miss a lower state, and doesn't try orders of the charges or orbitals that need a larger cell.", "The gap is from a k-mesh of 64 points, and changes by under 1% on one of 216.", "The structure was relaxed as a metal's, since r²SCAN leaves it no gap.", "The remaining notes are on the crystal's structure and ground state.", "The magnetic order is undecided, since the lowest states are too close to rank with confidence."]}, "run_times": {"this_property": ["HSE06 single point (16 atoms, 4×4×4 k-mesh, spin-polarised): 32 s on 16 vCPUs (Intel Xeon).", "HSE06 search for a lower state of the electrons (16 atoms, 4×4×4 k-mesh, spin-polarised): 5.1 min on 16 vCPUs (Intel Xeon).", "HSE06 single point with a search for the band edges (16 atoms, 4×4×4 k-mesh, spin-polarised): 18 s on 16 vCPUs (Intel Xeon).", "HSE06 single point with a search for the band edges, on a denser k-mesh (16 atoms, 6×6×6 k-mesh, spin-polarised): 70 s on 16 vCPUs (Intel Xeon).", "Together these used 1.9 vCPU-hours."]}}